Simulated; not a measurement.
{"material": "amorphous SiO₂/largely crystalline HfO₂ with an oxide layer of 75% P and 25% Ba", "family": "dipole layers between amorphous silica and largely crystalline hafnia", "design": {"dopant": "P", "codopant": "Ba", "share": 25}, "added_cations_1e14_per_cm2": {"Ba": 1.81, "P": 5.44}, "method": "Learned potentials made this structure. NEP89 quenched the two films, and PET-MAD relaxed them, and then, with every mass set to 25 u, melted the middle of the stack at 5000 K, held it at 3200 K for 4.5 ps, cooled it to 1400 K in 9 ps and then to 100 K, and relaxed it. r²SCAN at 500 eV (PAW, Γ point, dipole correction) then relaxed it for up to 12 steps, towards 0.12 eV/Å. Atoms tagged 0 stayed where the potentials put them, and those tagged 2 moved as one body. The undoped stacks' and crystalline oxides' values were calculated beforehand in the DFT code, with the same PAW files. A threshold shift is the vacuum step of a blank, which is the same stack with a layer of HfO₂, less this stack's. In trials with P alone, no chain of bonds joined the silica to the hafnia in 3 of 16 cells. The shift of such a cell is that of two separate faces with the oxide between them, and not of a bonded gate stack.", "check_against_measurements": "This method missed its check: for six elements, differences between mean shifts were 0.32 V off, where 0.25 was allowed and predicting no change gives 0.44. That supports a large change's direction, and not its size. The other quantities are unchecked. No measured shift was compared for Ba. No measured shift was compared for P.", "limits": "There is no silicon channel, gate metal or fixed charge, and the layer was put at the interface by hand. The potentials have no explicit long-range electrostatics. PET-MAD's energies favour large dipoles more than r²SCAN's do, so it probably exaggerates differences between layers. The slab's free faces can set its gap. The melt's height is fixed by an assumed volume for each oxide, which the added thickness mostly repeats.", "note": "This is one small glass. Its step scatters from glass to glass by 0.6 to 1.2 V, depending on the layer, so only the mean of many is a prediction. A state's shares are as the DFT code divides it among the atoms, and another division would give other shares.", "zero_of_the_shifts": "The blank only adds HfO₂ to HfO₂, which should shift nothing, yet its vacuum step lies 0.26 ± 0.05 V from that of the stack with no layer, for an unknown cause. So the zero of these shifts is unsure by about that much, and those from the blank were mostly more negative than the measured ones.", "threshold_shift_of_all_cells_V": {"mean": -0.817, "standard_error": 0.097, "cells": 127, "mean_from_the_stack_with_no_layer": -0.553}, "r2SCAN": {"vacuum_step_hafnia_less_silica_eV": 0.086, "slab_gap_eV": 3.97, "highest_filled_state_shares": {"O": 0.95, "Si": 0.0, "Hf": 0.05, "P": 0.0, "Ba": 0.0}, "lowest_empty_state_shares": {"O": 0.73, "Si": 0.26, "Hf": 0.01, "P": 0.0, "Ba": 0.0}, "threshold_shift_V": -1.455, "largest_force_left_eV_per_angstrom": 0.074, "dopants": {"Ba": {"effective_coordination_number": 5.89, "oxygen_bond_angstrom": 2.706, "share_of_its_oxygens_on_Si": 0.14, "share_of_its_oxygens_on_Hf": 0.5}, "P": {"effective_coordination_number": 3.91, "oxygen_bond_angstrom": 1.538, "share_of_its_oxygens_on_Si": 0.04, "share_of_its_oxygens_on_Hf": 0.7}}, "Si_O_Si_bridges": 46, "oxygens_on_one_Si": 4, "O_O_bonds": 0}, "structure_from_the_learned_potentials": {"cell_angstrom": [10.5, 10.5, 30.0], "elements": "O O Si O O O O Si Si O O Si O O O Si O O Si Si Si O O Si O O O Si O O Si Si O O O O O Si Si O O O Si Si O O Si O O Si O O O O O O O O O Si O Si Si O O O O Si Si O O Si Hf O O O Hf Hf O O O Hf O Hf O Hf Hf O O Hf Hf O O O O Hf O O O O Hf Hf O Hf Hf O O O O O O O O O Hf Hf Hf Hf O O O O O Hf O O Hf O O O O Hf O O O Hf Hf O O O Hf O O O O O P Ba O P P P Ba O O O P O P O O O O O O O O O O", "tags": "1000101110101100011011011111001100111011010100010001010111100101000010001122121211112122222221222112121221121122111212221221111111121222112212211111111111111111111111111", "positions_angstrom": [[8.857, 2.682, 12.592], [0.514, 7.755, 7.945], [7.578, 5.099, 5.984], [5.448, 2.96, 7.338], [10.004, 0.512, 11.134], [6.96, 9.418, 5.767], [9.793, 8.463, 11.314], [8.411, 3.011, 11.051], [2.604, 0.557, 9.332], [1.35, 4.02, 5.399], [9.766, 2.944, 10.159], [0.034, 3.964, 6.384], [1.308, 1.505, 9.412], [5.101, 4.68, 11.952], [3.249, 5.728, 5.63], [6.077, 6.374, 8.238], [7.47, 6.648, 5.41], [9.983, 6.263, 9.823], [10.27, 1.435, 9.839], [3.808, 7.034, 6.394], [7.813, 5.51, 12.411], [7.387, 1.974, 10.313], [5.039, 7.69, 5.565], [8.261, 3.13, 14.052], [0.585, 3.91, 18.932], [7.802, 9.845, 10.315], [7.77, 4.491, 11.131], [5.391, 6.164, 11.277], [6.71, 7.757, 7.671], [0.316, 5.029, 7.575], [6.845, 0.523, 9.742], [4.022, 3.728, 11.202], [4.504, 6.445, 7.768], [2.979, 3.756, 7.471], [6.087, 8.399, 17.777], [2.956, 0.107, 10.848], [9.261, 6.196, 12.417], [4.164, 3.02, 8.295], [10.192, 6.918, 11.306], [8.334, 9.994, 12.951], [4.05, 3.232, 5.147], [2.03, 6.117, 9.312], [5.555, 2.891, 5.732], [8.951, 9.814, 11.463], [9.461, 0.794, 8.578], [3.743, 1.508, 8.703], [9.966, 0.881, 7.048], [5.483, 0.336, 10.616], [0.534, 10.145, 6.736], [2.902, 4.169, 5.88], [2.411, 9.718, 8.475], [6.078, 6.25, 9.828], [6.595, 4.036, 5.22], [6.609, 5.996, 17.321], [0.008, 2.388, 6.772], [7.128, 1.992, 14.335], [6.599, 6.611, 12.288], [2.606, 4.499, 11.327], [3.896, 6.814, 11.182], [0.559, 6.25, 8.586], [9.084, 4.483, 5.818], [4.26, 0.685, 11.588], [1.488, 8.949, 7.389], [4.509, 3.773, 9.664], [8.576, 0.774, 6.238], [6.12, 1.372, 5.556], [6.996, 5.216, 7.519], [7.029, 0.372, 6.493], [2.449, 6.074, 10.883], [2.605, 8.134, 6.504], [6.599, 0.377, 8.117], [6.583, 7.89, 6.046], [1.792, 2.222, 19.094], [3.923, 1.299, 15.178], [6.467, 5.501, 24.845], [1.548, 0.253, 23.039], [4.418, 4.038, 20.745], [2.659, 9.0, 23.321], [0.155, 1.924, 20.527], [9.325, 3.751, 22.84], [7.88, 2.343, 21.096], [9.784, 7.555, 17.421], [0.317, 9.534, 16.951], [9.6, 3.725, 20.641], [4.025, 2.003, 24.809], [0.862, 0.05, 21.042], [0.072, 0.25, 24.426], [4.078, 0.254, 22.845], [9.273, 2.002, 24.8], [2.662, 2.003, 23.33], [7.909, 5.5, 23.317], [9.272, 5.506, 24.796], [6.468, 8.996, 24.845], [1.12, 4.521, 16.359], [1.216, 2.001, 24.853], [5.323, 0.247, 24.43], [4.075, 3.75, 22.846], [0.439, 7.092, 19.06], [10.432, 8.953, 20.844], [6.794, 3.748, 23.038], [1.736, 5.499, 19.573], [5.322, 7.248, 24.423], [2.887, 5.897, 15.227], [5.323, 3.749, 24.431], [7.911, 2.0, 23.323], [2.134, 0.231, 19.374], [2.906, 5.414, 21.175], [1.545, 3.751, 23.04], [0.177, 5.43, 20.948], [7.886, 8.749, 21.145], [9.322, 7.25, 22.834], [6.795, 0.249, 23.036], [9.308, 5.681, 17.042], [10.329, 1.47, 17.779], [7.59, 0.123, 14.648], [0.07, 3.751, 24.428], [7.111, 9.267, 19.415], [2.659, 5.502, 23.323], [1.214, 5.503, 24.847], [9.326, 0.254, 22.838], [6.212, 3.361, 19.454], [4.073, 7.248, 22.839], [6.468, 1.997, 24.849], [3.935, 0.17, 20.737], [9.199, 3.215, 15.332], [7.038, 0.887, 19.271], [9.855, 3.869, 17.117], [8.6, 3.901, 18.866], [2.59, 9.315, 21.303], [5.25, 9.46, 20.041], [2.496, 2.002, 17.17], [0.07, 7.25, 24.421], [8.146, 5.412, 21.063], [1.542, 7.251, 23.029], [4.025, 8.998, 24.796], [7.909, 8.999, 23.315], [7.136, 5.37, 19.216], [8.844, 0.356, 16.129], [6.793, 7.25, 23.028], [1.217, 8.997, 24.845], [9.508, 7.224, 20.724], [9.274, 9.001, 24.791], [4.023, 5.503, 24.801], [2.728, 1.901, 21.162], [0.923, 7.076, 16.26], [4.804, 3.005, 16.75], [3.98, 1.765, 16.798], [3.08, 8.828, 17.515], [3.317, 9.346, 15.018], [9.785, 0.099, 17.346], [4.288, 10.371, 14.612], [6.599, 7.435, 16.671], [5.133, 4.852, 15.068], [8.246, 7.249, 19.068], [5.703, 7.346, 15.476], [7.593, 4.624, 13.767], [1.887, 5.86, 16.334], [5.377, 1.816, 20.976], [6.679, 2.056, 20.148], [4.396, 0.025, 13.056], [8.944, 9.805, 18.386], [2.592, 6.037, 17.74], [4.489, 0.595, 17.599], [8.028, 7.956, 16.295], [1.253, 6.754, 11.726], [5.745, 10.09, 15.038], [5.45, 5.595, 20.186], [4.062, 2.274, 11.856], [3.113, 3.744, 19.283]]}, "structure_after_r2SCAN": {"cell_angstrom": [10.5, 10.5, 30.0], "elements": "O O Si O O O O Si Si O O Si O O O Si O O Si Si Si O O Si O O O Si O O Si Si O O O O O Si Si O O O Si Si O O Si O O Si O O O O O O O O O Si O Si Si O O O O Si Si O O Si Hf O O O Hf Hf O O O Hf O Hf O Hf Hf O O Hf Hf O O O O Hf O O O O Hf Hf O Hf Hf O O O O O O O O O Hf Hf Hf Hf O O O O O Hf O O Hf O O O O Hf O O O Hf Hf O O O Hf O O O O O P Ba O P P P Ba O O O P O P O O O O O O O O O O", "tags": "1000101110101100011011011111001100111011010100010001010111100101000010001122121211112122222221222112121221121122111212221221111111121222112212211111111111111111111111111", "positions_angstrom": [[8.824, 2.623, 12.492], [0.514, 7.755, 7.945], [7.578, 5.099, 5.984], [5.448, 2.96, 7.338], [10.035, 0.496, 11.112], [6.96, 9.418, 5.767], [9.817, 8.439, 11.242], [8.395, 3.02, 10.976], [2.603, 0.56, 9.329], [1.35, 4.02, 5.399], [9.764, 2.943, 10.106], [0.034, 3.964, 6.384], [1.312, 1.512, 9.383], [5.115, 4.661, 11.934], [3.249, 5.728, 5.63], [6.077, 6.374, 8.238], [7.47, 6.648, 5.41], [9.989, 6.233, 9.817], [10.28, 1.435, 9.831], [3.808, 7.034, 6.394], [7.815, 5.479, 12.391], [7.367, 1.997, 10.232], [5.039, 7.69, 5.565], [8.222, 3.02, 13.954], [0.6, 3.771, 18.728], [7.827, 9.857, 10.282], [7.782, 4.506, 11.072], [5.398, 6.151, 11.277], [6.71, 7.757, 7.671], [0.316, 5.029, 7.575], [6.852, 0.523, 9.73], [4.027, 3.716, 11.195], [4.504, 6.445, 7.768], [2.979, 3.756, 7.471], [6.088, 8.294, 17.563], [2.952, 0.107, 10.838], [9.26, 6.179, 12.414], [4.164, 3.02, 8.295], [10.196, 6.891, 11.303], [8.35, 9.917, 12.895], [4.05, 3.232, 5.147], [2.034, 6.12, 9.301], [5.555, 2.891, 5.732], [8.984, 9.79, 11.42], [9.461, 0.794, 8.578], [3.743, 1.508, 8.703], [9.966, 0.881, 7.048], [5.486, 0.322, 10.578], [0.534, 10.145, 6.736], [2.902, 4.169, 5.88], [2.411, 9.718, 8.475], [6.079, 6.25, 9.822], [6.595, 4.036, 5.22], [6.603, 5.889, 17.108], [0.008, 2.388, 6.772], [7.1, 1.866, 14.22], [6.614, 6.594, 12.271], [2.608, 4.482, 11.305], [3.902, 6.792, 11.168], [0.559, 6.25, 8.586], [9.084, 4.483, 5.818], [4.273, 0.666, 11.562], [1.488, 8.949, 7.389], [4.513, 3.776, 9.655], [8.576, 0.774, 6.238], [6.12, 1.372, 5.556], [6.996, 5.216, 7.519], [7.029, 0.372, 6.493], [2.454, 6.06, 10.876], [2.605, 8.134, 6.504], [6.599, 0.377, 8.117], [6.583, 7.89, 6.046], [1.805, 2.083, 18.919], [3.975, 1.237, 15.064], [6.501, 5.344, 24.624], [1.582, 0.096, 22.818], [4.429, 3.869, 20.522], [2.693, 8.843, 23.1], [0.195, 1.798, 20.363], [9.359, 3.595, 22.62], [7.911, 2.197, 20.874], [9.781, 7.437, 17.214], [0.357, 9.412, 16.737], [9.628, 3.584, 20.442], [4.059, 1.846, 24.588], [0.86, -0.109, 20.846], [0.106, 0.093, 24.205], [4.112, 0.097, 22.624], [9.307, 1.846, 24.58], [2.696, 1.846, 23.109], [7.943, 5.344, 23.096], [9.306, 5.349, 24.576], [6.502, 8.839, 24.625], [1.108, 4.41, 16.142], [1.25, 1.844, 24.632], [5.357, 0.091, 24.209], [4.109, 3.593, 22.625], [0.441, 6.942, 18.827], [10.462, 8.787, 20.619], [6.828, 3.592, 22.817], [1.759, 5.354, 19.352], [5.356, 7.091, 24.202], [2.842, 5.777, 14.961], [5.357, 3.592, 24.21], [7.944, 1.843, 23.102], [2.125, 0.096, 19.17], [2.937, 5.257, 20.948], [1.579, 3.594, 22.819], [0.215, 5.286, 20.733], [7.917, 8.595, 20.933], [9.356, 7.093, 22.613], [6.829, 0.093, 22.815], [9.285, 5.565, 16.82], [10.358, 1.312, 17.646], [7.571, -0.002, 14.579], [0.104, 3.594, 24.208], [7.123, 9.111, 19.222], [2.693, 5.346, 23.102], [1.248, 5.347, 24.626], [9.36, 0.098, 22.617], [6.247, 3.198, 19.229], [4.107, 7.092, 22.618], [6.501, 1.84, 24.628], [3.959, 0.03, 20.514], [9.197, 3.064, 15.194], [7.076, 0.727, 19.057], [9.868, 3.771, 16.947], [8.622, 3.768, 18.659], [2.61, 9.179, 21.079], [5.272, 9.292, 19.862], [2.494, 1.919, 16.98], [0.104, 7.094, 24.2], [8.169, 5.266, 20.837], [1.576, 7.094, 22.808], [4.059, 8.842, 24.575], [7.943, 8.843, 23.094], [7.152, 5.223, 19.003], [8.882, 0.261, 15.97], [6.827, 7.093, 22.807], [1.25, 8.841, 24.625], [9.525, 7.069, 20.512], [9.308, 8.845, 24.57], [4.057, 5.347, 24.58], [2.795, 1.79, 20.926], [0.913, 6.957, 16.047], [4.833, 2.902, 16.675], [3.987, 1.678, 16.685], [3.071, 8.677, 17.393], [3.28, 9.303, 14.91], [9.829, -0.043, 17.175], [4.298, 10.292, 14.539], [6.588, 7.328, 16.458], [5.094, 4.745, 15.004], [8.25, 7.113, 18.856], [5.673, 7.237, 15.279], [7.571, 4.533, 13.7], [1.876, 5.745, 16.098], [5.424, 1.653, 20.767], [6.712, 1.901, 19.928], [4.46, -0.046, 12.987], [8.982, 9.618, 18.176], [2.612, 5.901, 17.492], [4.459, 0.501, 17.502], [8.009, 7.856, 16.055], [1.256, 6.734, 11.716], [5.733, 9.97, 14.996], [5.466, 5.43, 19.957], [4.077, 2.256, 11.834], [3.129, 3.618, 19.053]]}, "run_times": ["melt and quench of 2 cells with the learned potential PET-MAD, 64 runs (169 atoms): 2,009 to 7,471 s each on 4 vCPUs (AMD EPYC, Intel Xeon).", "r²SCAN relaxation, 128 runs (169 atoms): 152 to 1,384 s each on 16 vCPUs (AMD EPYC, Intel Xeon).", "HSE06 single point, 4 runs (169 atoms): 619 to 763 s each on 16 vCPUs (AMD EPYC)."]}